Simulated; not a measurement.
{"formula": "Na6ZnCl8", "space_group": "Fm-3m", "property": "relaxed structure and formation energy", "method": {"name": "r²SCAN", "program": "dft", "known_error": "On oxides and halides in our tests, it missed measured formation enthalpies by 0.07 eV per atom and volumes by 1% on average. Its competing phases and elements may have used any of our builds. Put on one zero, their energies agreed within 0.13 meV per atom in nine of ten, but about one magnetic run in fifty ended in another state."}, "notes": ["A learned potential took the relaxation's first steps, and DFT finished it. No distortion of lower symmetry was looked for, except any that an order of spins or orbitals brings, so the crystal may be unstable against one.", "The hull is built from a list of measured and predicted phases of these elements, in the same method. Most of those were relaxed by a learned potential and then loosely by DFT, which in a few left the potential's cell as it was.", "A label such as Cl1 counts that element's sites, in the structure's order.", "The formation energy is relative to bcc Na, hcp Zn and Cl₂ molecules.", "Our list of phases has no other structure of this formula, so none was compared.", "The gap of a halide in r²SCAN is typically 25 to 35% too narrow, by our tests."], "values": {"formation_energy_eV_per_atom": -1.948, "energy_above_hull_meV_per_atom": 16, "cohesive_energy_eV_per_atom": 3.17, "band_gap_eV": 5.06, "gap_is_direct": true, "least_direct_gap_eV": 5.06, "density_g_per_cm3": 2.35, "volume_Å3_per_atom": 22.97, "magnetic_order": "none", "dimensions_of_bonding": 3, "is_polar": false, "nearest_neighbours_Å": {"Zn–Cl": 2.5, "Na–Cl": 2.78}, "neighbours": {"Na": "6 Cl (2 at 2.78 and 4 at 2.80 Å) [NaCl₆ octahedron, angles 78 to 102°]", "Zn": "6 Cl at 2.50 Å [ZnCl₆ octahedron]", "Cl1": "6 Na at 2.78 Å", "Cl2": "1 Zn at 2.50 Å and 4 Na at 2.80 Å"}, "shortest_distances_of_other_pairs_Å": {"Na–Na": 3.93, "Na–Zn": 3.93}, "lowest_mixture_of_other_formulas": [{"formula": "NaCl", "space_group": "Fm-3m", "share_of_atoms": 0.533, "formation_energy_eV_per_atom": -2.098, "structure_is_from": "the Materials Project"}, {"formula": "Na2ZnCl4", "space_group": "Pnma", "share_of_atoms": 0.467, "formation_energy_eV_per_atom": -1.811, "structure_is_from": "the Materials Project"}], "energy_above_that_mixture_meV_per_atom": 16}, "structure": {"cell": {"a": 11.129}, "sites": [["Na", "24d", 0, 0.25, 0.25], ["Zn", "4a", 0, 0, 0], ["Cl", "8c", 0.25, 0.25, 0.25], ["Cl", "24e", 0.2244, 0, 0]], "relaxed_in": "r²SCAN", "before_relaxation": {"source": "a calculated one, made by putting other elements into a structure from the Materials Project or the Crystallography Open Database and relaxing it with the learned potential PET-OMat", "space_group": "Fm-3m", "cell": {"a": 11.299}, "sites": [["Na", "24d", 0, 0.25, 0.25], ["Zn", "4a", 0, 0, 0], ["Cl", "8c", 0.25, 0.25, 0.25], ["Cl", "24e", 0.2235, 0, 0]]}}, "notes_on_the_results": {"notes": ["Through its 6 Cl, Na shares edges with 8 Na and 2 Zn, and corners with 6 Na (Na–Cl–Na 168 to 180°). Through its 6 Cl, Zn shares edges with 12 Na.", "The relaxed crystal is itself among the listed phases, one built by analogy with a form of Na₆CdCl₈.", "No moments survive from a start with parallel spins.", "The band gap is direct, at Γ. The valence bands are as high at X, to within 0.01 eV."]}, "run_times": {"relaxation_and_ground_state": ["The learned potential PET-MAD, first guess at the structure, which DFT may not use (15 atoms): 17 s on 4 vCPUs (AMD EPYC).", "r²SCAN single point, 2 runs (15 atoms): 9 s (5×5×5 k-mesh) and 12 s (3×3×3 k-mesh, spin-polarised) on 4 vCPUs (Intel Xeon).", "r²SCAN relaxation (15 atoms, 3×3×3 k-mesh, 3 steps): 7 s on 4 vCPUs (Intel Xeon).", "r²SCAN single point with band energies, 2 runs (15 atoms, 3×3×3 k-mesh): 5 s (bands at 5 k-points) and 10 s (bands at 21 k-points) on 4 vCPUs (Intel Xeon).", "Together these used 4.0 vCPU-minutes."]}}